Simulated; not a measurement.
{"capacitor": "A film of polar (Pca2₁) HfO₂ (001), 8 cation planes thick, at the polar bulk's lattice, between W(110) electrodes", "model": "It's a periodic stack at 0 K, which starts as one domain with abrupt, coherent interfaces, though the search may move their outermost anions. One slab of the electrode joins the film's top to the next image's bottom, which shorts the capacitor. The cell's area is 78.5 Å², each plane has 6 of the film's cations, and the electrodes are strained onto it. Unless a change is named, the film starts stoichiometric, with each face ending in half of a plane of O, one for each outermost cation. Polarisation is counted from the cubic fluorite's, with every O kept between its two planes of cations.", "method": "Plane-wave PAW DFT in VASP 6.6.1 at 520 eV, with 2 irreducible k-points, Gaussian smearing of 0.15 eV and no spin. For each face the learned potential PET-MAD proposed structures, from a basin-hopping search of the registry and the outermost atoms' places, at one orientation of the electrode. Where it found several low ones, they were ranked by three DFT steps each, in a film of 6 cation planes whose middle was held as in the bulk. The whole stack's atoms and its third cell vector were then relaxed in r²SCAN+rVV10, with PET-MAD proposing the steps. Every other method is a single point on that structure. A barrier is the distance from the Fermi level to the film's band edge, extrapolated to its outermost cations along the straight line of the electrostatic potential at its middle's atoms, whose slope is the field. In a polar (001) fluorite that line is fitted with a tail from each face, which falls to 31% a plane, so its field is the one that the middle would have without the faces' distortions. r²SCAN+rVV10's edges are those of a crystal that repeats the film's middle, on a Γ-centred mesh and without spin–orbit coupling. Each other method's edges are those, moved by its difference from r²SCAN+rVV10 in the bulk. r²SCAN+rVV10, PBEsol, LDA and RPBE, whose gaps are too small, are each self-consistent in the whole stack, as is TASK, whose gap is wider. The values with HSE06's edges keep r²SCAN+rVV10's potential and Fermi level in the stack. The polarisation is the Berry phase of the crystal that repeats the middle, and the displacement field adds the electrons' response to the film's field, by PBEsol's optical permittivity. A layer's offset is null where it lacks a fifth or more of the bulk's anions. A contact is a pair within 1.2 times the sum of its covalent radii, and isn't a bond where anions lie between two metals.", "known_errors": "These ideal interfaces miss our marks against measured ones, which are rough, oxidised and full of defects. Our 52 barriers with HSE06's edges are a mean of 0.6 eV (28%) off, counting three that we couldn't calculate as wholly wrong, and their changes between electrodes 0.47 eV (94%), with 71% of signs right. In GaN the Fermi level always came out too near the valence band, by up to 1.2 eV. In our own tests, HSE06 in the whole stack differed from its edges alone by a mean of 0.15 eV, and by up to 0.7 (25%). An electrode twice as thick moved two stacks' barriers by up to 0.07 eV (3%), and Quantum ESPRESSO matched VASP's PBEsol barriers to a mean of 0.01 eV (under 1%). The barriers' changes on switching also miss our mark. Eight are a mean of 0.7 eV (130%) from measured ones, which is worse than guessing no change. SrRuO₃'s screening length on BaTiO₃ is 2.1 and 3.4 times two measured ones. An electrode twice as thick moved two stacks' changes by 0.05 eV (14 and 10%). Faces of nearly the same energy can have very different barriers, and the search can miss a lower one. Between HfO₂, Hf₀.₅Zr₀.₅O₂ and ZrO₂ on one electrode, beyond the usual shift between those films, 30% of the barriers differed by over 0.25 eV (14% of their mean), and the worst by 2.5 eV, which can reverse the change on switching. So such a difference may come from the face that was found, and not from the film or electrode.", "numerical_checks": "The relaxation took 7 DFT points, and left a largest force of 0.033 eV/Å. With the faces' tails fitted, r²SCAN+rVV10's voltage across the film, as the top's barrier less the bottom's, is 0.48 V, where a plain line gives 0.29. A single point with spin ended with no moment over 0.05 µB. A finer k-mesh moves PBEsol's barriers by up to 0.011 eV (0.3% of its gap), and the voltage across the film from 0.450 to 0.458 V (by 2%).", "the_film's_bulk": {"lattice": "stress-free", "atoms_in_its_cell": 12, "that_cell's_r²SCAN+rVV10_edges_A": [5.221, 5.012, 5.035], "angles_deg": [90.0, 90.0, 90.0], "gaps_eV": {"r²SCAN+rVV10": 4.95, "PBEsol": 4.36, "LDA": 4.28, "RPBE": 4.54, "TASK": 5.82, "HSE06": 6.12}, "the_polar_phase's_r²SCAN+rVV10_polarisation_across_the_film_uC_per_cm2": 54.8, "its_PBEsol_optical_permittivity": 5.0}, "the_electrodes": {"crystal": "bcc W", "face": "W(110)", "r²SCAN+rVV10_bulk_a_b_c_A": [3.153, 3.153, 3.153], "principal_strains_to_fit_the_film_percent": [1.7, -0.1], "atomic_planes": 5, "atoms_in_its_first_plane": {"W": 11}}, "on_switching": {"about": "The downward state is the upward one inverted. Each polarity has its own lowest interfaces, so these include any change in their bonding or registry, which a real electrode may not follow. The effective screening length is ε₀ times the barrier's change over the displacement field's, and is negative where that bonding outweighs the imperfect screening.", "either_electrode": {"electron_barrier_with_the_polarisation_pointing_away_less_towards_it_eV": {"r²SCAN+rVV10": -0.48, "PBEsol": -0.45, "LDA": -0.44, "RPBE": -0.46, "TASK": -0.51, "the_methods_agree_in_sign": "yes", "PBEsol_on_a_finer_k-mesh": -0.46}, "r²SCAN+rVV10_effective_screening_length_A": -0.036}}, "polarised_upwards": {"outcome": "It stays polar, with 107% of the bulk's polarisation across its middle.", "between_the_outermost_cation_planes_A": 17.53, "barriers_at_the_bottom_and_top_eV": {"HSE06's edges on r²SCAN+rVV10's line-up": {"for_electrons": [2.3, 2.79], "for_holes": [3.86, 3.37]}, "r²SCAN+rVV10": {"for_electrons": [1.88, 2.36], "for_holes": [3.11, 2.63]}, "PBEsol": {"for_electrons": [1.61, 2.06], "for_holes": [2.8, 2.35]}, "LDA": {"for_electrons": [1.52, 1.96], "for_holes": [2.81, 2.36]}, "RPBE": {"for_electrons": [1.73, 2.19], "for_holes": [2.86, 2.4]}, "TASK": {"for_electrons": [2.35, 2.86], "for_holes": [3.51, 3.0]}, "PBEsol_on_a_finer_k-mesh": {"for_electrons": [1.61, 2.07], "for_holes": [2.8, 2.34]}}, "upward_field_in_the_film_MV_per_cm": {"r²SCAN+rVV10": 2.8, "PBEsol": 2.6, "LDA": 2.5, "RPBE": 2.6, "TASK": 2.9}, "r²SCAN+rVV10_in_the_middle": {"upward_polarisation_of_its_structure_at_no_field_uC_per_cm2": 58.4, "upward_displacement_field_uC_per_cm2": 59.7, "strain_across_the_film_percent": -0.2}, "r²SCAN+rVV10_cation_planes_from_the_bottom": {"height_A": [0.0, 2.49, 5.01, 7.53, 10.04, 12.55, 15.05, 17.53], "cations'_offset_above_their_layer's_anions_A": [null, 0.29, 0.3, 0.3, 0.31, 0.31, 0.31, null], "that_offset_in_the_bulk_A": [0.29, 0.29, 0.29, 0.29, 0.29, 0.29, 0.29, 0.29], "states_at_the_Fermi_level_per_eV_and_cation": [0.11, 0.0056, 0.00027, 2e-05, 5.7e-05, 0.00069, 0.0091, 0.25], "cations'_mean_Bader_charge_e": [2.44, 2.65, 2.65, 2.65, 2.66, 2.66, 2.65, 2.28]}, "r²SCAN+rVV10_interfaces": {"bottom": {"outermost_cations_to_the_electrode's_first_plane_A": 2.8, "that_plane's_buckling_A": 0.25, "outermost_non-metals'_heights_beyond_those_cations_A": {"O": [1.12, 1.19, 1.21, 1.34, 1.36, 1.48]}, "contacts_from_the_film_to_the_electrode": [{"pair": "O–W", "per_nm2": 19.1, "shortest_and_mean_A": [2.06, 2.18]}, {"pair": "Hf–W", "per_nm2": 28.0, "shortest_and_mean_A": [2.92, 3.43]}], "Bader_charge_of_the_electrode's_nearer_half_e_per_nm2": 3.22, "outermost_non-metals'_mean_Bader_charges_e": {"O": -1.25}, "search": "PET-MAD relaxed 192 structures, and DFT tried 4. In J/m² over the chosen one they had 0.00, 0.03, 0.07, 0.11 in r²SCAN+rVV10, roughly, and 0.00, 0.03, 0.05, 0.09 on PET-MAD."}, "top": {"outermost_cations_to_the_electrode's_first_plane_A": 2.55, "that_plane's_buckling_A": 0.37, "outermost_non-metals'_heights_beyond_those_cations_A": {"O": [0.28, 0.31, 0.43, 0.47, 0.51, 0.86]}, "contacts_from_the_film_to_the_electrode": [{"pair": "O–W", "per_nm2": 8.9, "shortest_and_mean_A": [2.02, 2.1]}, {"pair": "Hf–W", "per_nm2": 30.6, "shortest_and_mean_A": [2.82, 3.27]}], "Bader_charge_of_the_electrode's_nearer_half_e_per_nm2": -0.16, "outermost_non-metals'_mean_Bader_charges_e": {"O": -1.26}, "search": "PET-MAD relaxed 192 structures, and DFT tried 4. In J/m² over the chosen one they had 0.00, 0.09, 0.09, 0.14 in r²SCAN+rVV10, roughly, and 0.00, 0.10, 0.14, 0.21 on PET-MAD."}}, "r²SCAN+rVV10_structure": {"formula": "O96Hf48W55", "cell_A": [[5.221, 0.0, 0.0], [0.0, 15.035, 0.0], [-1.267, 4.059, 31.714]], "only_these_atoms_are_printed": "those from 0.7 Å inside the outermost cations' planes to 3.7 Å outside", "atoms_x_y_z_A": "W 0.61 14.54 -2.92; W 3.37 13.05 -2.91; W 2.08 6.25 -2.89; W 3.84 10.50 -2.85; W 4.89 4.94 -2.84; W 2.42 3.43 -2.75; W 1.49 9.16 -2.74; W 0.95 11.78 -2.73; W 2.94 0.75 -2.73; W 5.22 2.04 -2.71; W 4.35 7.57 -2.68; O 1.32 4.87 -1.48; O 3.31 9.12 -1.36; O 4.10 3.65 -1.34; O 0.66 13.36 -1.21; O 3.23 14.23 -1.19; O 0.56 8.30 -1.12; Hf 4.99 14.93 -0.06; Hf 2.39 7.62 -0.04; Hf 2.37 12.64 -0.02; Hf 5.01 9.98 -0.01; Hf 2.52 2.53 0.03; Hf 5.05 4.99 0.09; O 0.75 1.60 0.58; O 3.33 5.96 0.68; O 3.33 10.98 0.69; Hf 2.75 0.08 17.49; Hf 0.01 12.51 17.51; Hf 2.68 9.93 17.52; Hf 0.15 2.62 17.53; Hf 0.09 7.67 17.55; Hf 2.79 4.78 17.59; O 2.09 1.96 17.81; O 4.71 0.73 17.84; O 0.78 10.68 17.96; O 3.34 11.78 18.00; O 4.11 6.17 18.04; O 1.48 6.28 18.39; W 2.11 2.20 19.91; W 4.87 0.70 19.92; W 0.73 10.34 19.97; W 3.19 11.76 20.02; W 1.33 7.64 20.09; W 1.53 4.89 20.10; W 4.05 6.28 20.10; W 4.42 3.53 20.11; W 3.64 9.00 20.13; W 2.58 14.44 20.24; W 0.27 13.11 20.28"}}, "run_times": ["r²SCAN+rVV10 relaxation of the film's bulk crystal in VASP (12 atoms): 678 s on 32 vCPUs (AMD EPYC).", "r²SCAN+rVV10, PBEsol, LDA, RPBE, TASK band edges of the film's bulk crystal in VASP (12 atoms): 100 s on 32 vCPUs (AMD EPYC).", "HSE06 band edges of the film's bulk crystal in VASP (12 atoms): 1,671 s on 32 vCPUs (AMD EPYC).", "r²SCAN+rVV10 Berry phases and PBEsol optical permittivity of the film's bulk crystal in VASP (12 atoms): 1,045 s on 32 vCPUs (AMD EPYC).", "r²SCAN+rVV10 relaxation of an electrode's bulk crystal in VASP (2 atoms): 181 s on 16 vCPUs (AMD EPYC).", "search for an interface's structure with the learned potential PET-MAD, 2 runs (127 atoms): 709 to 821 s each on 32 vCPUs (AMD EPYC).", "first relaxation of a capacitor with the learned potential PET-MAD, 8 runs (163 to 199 atoms): 16 to 66 s each on 8 vCPUs (AMD EPYC, Intel Xeon).", "r²SCAN+rVV10 relaxation of a capacitor in VASP, with steps from PET-MAD, 8 runs (163 to 199 atoms): 1,490 to 6,269 s each on 32 vCPUs (AMD EPYC, Intel Xeon).", "r²SCAN+rVV10 single point of a capacitor in VASP, with Bader charges by critic2 (199 atoms): 1,097 s on 32 vCPUs (AMD EPYC).", "PBEsol, LDA, RPBE single points of a capacitor in VASP (199 atoms): 1,199 s on 32 vCPUs (Intel Xeon).", "PBEsol single point of a capacitor in VASP (199 atoms): 1,862 s on 32 vCPUs (AMD EPYC).", "r²SCAN+rVV10 single point of a capacitor with spin in VASP (199 atoms): 3,774 s on 32 vCPUs (AMD EPYC).", "TASK single point of a capacitor in VASP (199 atoms): 1,234 s on 32 vCPUs (AMD EPYC).", "r²SCAN+rVV10 band edges and Berry phase of a crystal that repeats the film's middle in VASP (12 atoms): 71 s on 32 vCPUs (Intel Xeon)."]}